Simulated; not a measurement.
{"formula": "Sr3USc2P6", "space_group": "C2/m", "property": "refractive index and optical absorption", "method": {"name": "r²SCAN by independent particles, moved to HSE06's gap, without excitons, local fields, phonons or spin–orbit coupling", "program": "dft", "known_error": "In our tests on 54 crystals with direct gaps over 1.2 eV, it missed the refractive index measured below the gap by 3% on average, while Abbe numbers were about a quarter too high, and absorption near the edge was often only half the measured."}, "notes": ["With an empty 5f shell, the real absorption can begin far under HSE06's gap. UO₃'s begins about 1 eV under it (Wei et al., Chem. Sci. 16, 6744, 2025), and uranyl salts absorb from 2.5 eV (Skrodzki et al., Sci. Rep. 8, 11629, 2018), though our HSE06 gives UO₂F₂ a gap of 5.0 eV. If p, d or f levels of uranium form a band edge, spin–orbit coupling mixes them, which can brighten a weak or forbidden transition, though not one that parity forbids. r²SCAN misplaces the f levels of uranium, so the transitions from or to them are unreliable.", "The onsets share the error of HSE06's gap. In our three tests on gaps that end in an empty f level, HSE06 without spin–orbit coupling lay 0 to 1.1 eV above the measured optical gap.", "Coordinates of k are in the reciprocal axes of the conventional cell.", "The remaining notes are on the crystal's structure and ground state.", "With spin–orbit coupling a gap in r²SCAN is usually too narrow, so it needn't be nearer the real one than the gap without."], "structure": {"cell": {"a": 6.945, "b": 12.027, "c": 7.251, "beta": 108.57}, "sites": [["Sr", "2a", 0, 0, 0], ["Sr", "4g", 0, 0.331, 0], ["U", "2d", 0, 0.5, 0.5], ["Sc", "4h", 0, 0.1662, 0.5], ["P", "4i", 0.2427, 0, 0.7077], ["P", "8j", 0.2327, 0.3364, 0.7078]], "relaxed_in": "r²SCAN", "starting_structure": "a calculated one from the Alexandria database"}, "values": {"refractive_index_at_long_wavelengths": 3.39, "electronic_permittivity": 11.5, "refractive_index_at_589_nm": 3.98, "refractive_index_at_589_nm_by_polarisation": {"nearly perpendicular to the ab plane": 3.67, "along b": 4.07, "at 8° from a": 4.21}, "birefringence_at_long_wavelengths": 0.315, "birefringence_at_589_nm": 0.542, "abbe_number": null, "onset_of_direct_absorption_at_1_per_μm_eV": 1.46, "onset_above_band_gap_eV": 0.1, "onset_of_direct_absorption_at_10_per_μm_eV": 1.76, "direct_absorption_at_589_nm_per_μm": 29, "efficiency_of_an_ideal_solar_cell_0.5_μm_thick_by_direct_absorption_percent": 29.7}, "ground_state": {"method": "r²SCAN", "program": "dft", "energy_above_hull_meV_per_atom": 55, "magnetic_order": "none"}, "notes_on_the_results": {"notes": ["Every transition is moved up by 0.53 eV, which makes the least direct gap 1.44 eV, as in HSE06. The band gap in HSE06 is 1.36 eV, and without phonons nothing is absorbed between the two.", "The transition across r²SCAN's least direct gap, at a point near k = (0.46, 0.04, −0.36), is weak: its Kane energy 2|p|²/m is 0.04 eV, as a mean over polarisations. The first transition at that point whose mean Kane energy is 1 eV or more lies 0.91 eV higher.", "The polarisations' onsets lie close together: their spread, from where one reaches 1 per μm to where all do, is 0.05 eV.", "Up to 8 eV, the mean ε₂, smoothed by 0.1 eV, has peaks of 16 at 2.4 eV, 8.1 at 5.5 eV and 7.0 at 7.3 eV.", "Light of 589 nm lies above the direct gap, so the index there is the real part of a complex one, which we haven't tested and which can change fast with the wavelength. The mean index doesn't rise from 656 nm to 486, where it is 4.60 and 3.53, so it has no Abbe number.", "Sunlight (AM1.5G) offers 34.3 mA/cm² above the band gap of 1.36 eV, of which a film 500 nm thick on a mirror, with no reflection at its front, absorbs 30.4 by direct transitions. With only the radiative loss of a perfect absorber with that gap, a film's efficiency would be 29.7%.", "Spin–orbit coupling, which is left out, narrows the band gap by 0.23 eV, but hardly changes the least direct one.", "The remaining notes are on the crystal's structure and ground state.", "At its size, the gap in r²SCAN is typically 20 to 40% too narrow, by our tests, and can be under half the real one."]}, "run_times": {"this_property": ["HSE06 single point with band energies (12 atoms, 63 k-points, bands at 11 k-points): 2.9 min on 16 vCPUs (AMD EPYC).", "r²SCAN single point with independent-particle optics (12 atoms, 5×5×5 k-mesh, 139 bands, k·p interpolation between the k-points): 2.5 min on 4 vCPUs (Intel Xeon).", "r²SCAN single point with independent-particle optics (12 atoms, 5×5×5 k-mesh, 1 k-point for the optics, 56 empty bands): 62 s on 4 vCPUs (Intel Xeon).", "Together these used 60 vCPU-minutes."]}}